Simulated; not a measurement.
{"formula": "Ba3O", "space_group": "Cmme", "property": "electric field gradients and quadrupole couplings", "method": {"name": "r²SCAN+rVV10", "program": "dft", "known_error": "In our tests on 74 crystals, none a known magnet or with a U, 83 quadrupole couplings lay typically 10% from the measured ones, but small ones can be far off, and in four salts with nearly degenerate d orbitals Fe's Mössbauer splittings were mostly 1.6 to 3 times too large."}, "notes": ["The gradients are for atoms at rest. Vzz is the tensor's principal value of largest size. A coupling is the size of eQVzz/h, for the isotope's tabulated quadrupole moment Q (Stone, IAEA, INDC(NDS)-0833, 2021). A site's number counts its element's sites in the structure's order.", "The gradients are those of the magnetic state, whose order, uneven filling of the orbitals or slight distortion can give a site a gradient or an asymmetry that the structure's symmetry forbids. Where it makes a site's atoms differ, the largest is given. An NQR line leaves out the hyperfine field of that order, which would split it.", "The remaining notes are on the crystal's structure and ground state.", "r²SCAN+rVV10 can give a metal moments that are too large, or that the real one lacks, and can choose the wrong order."], "caution": "Some of these results are doubtful; see the notes after them.", "values": {"sites": {"Ba1": {"Vzz_1e21_V_per_m2": -3.13, "asymmetry": 0.04, "isotope": "137Ba", "quadrupole_coupling_size_MHz": 17.9, "highest_NQR_line_MHz": 8.93}, "Ba2": {"Vzz_1e21_V_per_m2": 16.6, "asymmetry": 0.81, "isotope": "137Ba", "quadrupole_coupling_size_MHz": 94.8, "highest_NQR_line_MHz": 52.3}, "O": {"Vzz_1e21_V_per_m2": -1.44, "asymmetry": 0.12, "Vzz_axis": "along a", "isotope": "17O", "quadrupole_coupling_size_MHz": 0.891, "highest_NQR_line_MHz": 0.267}}}, "structure": {"cell": {"a": 6.363, "b": 20.355, "c": 6.657}, "sites": [["Ba", "4g", 0, 0.25, 0.2515], ["Ba", "8m", 0, 0.067, 0.7995], ["O", "4a", 0.25, 0, 0]], "relaxed_in": "r²SCAN+rVV10", "starting_structure": "a calculated one, made by putting other elements into a structure from the Materials Project or the Crystallography Open Database and relaxing it with the learned potential PET-OMat"}, "ground_state": {"method": "r²SCAN+rVV10", "program": "dft", "energy_above_hull_meV_per_atom": 37, "magnetic_order": "ferromagnetic"}, "notes_on_the_results": {"notes": ["At O, a coarser mesh of k-points changes the gradient by 7%.", "By Löwdin's projections, O's p orbital along the axis of Vzz holds 1.66 electrons, and the two across it 1.65 each on average. These counts move charge from anions to cations, so they compare only between sites with like neighbours, and to about 0.03 electron. In our tests an imbalance of under 0.2 electron followed the gradient poorly.", "At Ba1 and Ba2, a coarser mesh of k-points may change the gradient by up to a quarter, or by 0.04 × 10²¹ V/m² where it is small.", "Where the asymmetry is near 1, Vzz's sign and axis say little."]}, "run_times": {"this_property": ["r²SCAN+rVV10 single point with electric field gradients, 2 runs (8 atoms, spin-polarised): 10 min (480 k-points) and 11 min (972 k-points) on 16 vCPUs (AMD EPYC).", "r²SCAN+rVV10 single point (8 atoms, 216 k-points, spin-polarised): 61 s on 16 vCPUs (AMD EPYC).", "Together these used 6.1 vCPU-hours."]}}